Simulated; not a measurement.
{"series": "Interstitial Ti at the 90° Shockley partial (double period) in diamond-cubic elements", "what_changes": "the host", "about": "These values are gathered from the members' own records, and the series may have further members that aren't given here. A pair of members is compared in the methods that have both. The methods disagree on it if two put it in opposite orders, each by more than any stated margin, and it's otherwise too close to tell if one is within that margin. Signs are counted likewise. A percentage is null where the mean size is within the margin. Agreement between methods doesn't show that they're right.", "quantities": [{"quantity": "the binding energy at the best place found, with the Fermi level at mid-gap unless a note says otherwise, in eV (positive for attraction)", "methods_and_checks": ["Plane-wave PAW DFT, on periodic arrays of dislocations 1 to 4 nm apart. r²SCAN relaxed the structures, and the other methods are single points. This kind of calculation missed its small check against measurements. In Si, r²SCAN binds neutral O 44% and neutral B 90% more strongly than measured, and neutral Au 53% more weakly, though measurements average over sites. A weaker check of sites, mostly against images of nitride alloys, passed with 9 of 10: in eight cases in GaN, AlN and diamond (four from one experiment) r²SCAN puts the solute on the observed side of the core, as its size alone would, and in GaN it picks the dislocation that gathers more Al, but not the one that gathers more Mg. Binding energies in other hosts, and the charge levels, are unchecked."], "members": [{"member": "Si", "note": "Its charge is +1 at the core and +1 in the perfect crystal.", "r²SCAN": 0.42, "HSE06": 0.42, "dielectric-dependent r²SCAN hybrid": 0.42}, {"member": "Ge", "note": "Its charge is 0 at the core and +1 in the perfect crystal. Its record lists doubts.", "r²SCAN": 0.96, "HSE06": 0.77, "dielectric-dependent r²SCAN hybrid": 0.9}], "agreement": {"margin": 0.03, "all methods": {"on_each_member's_sign": {"agree": 2, "disagree": 0}, "on_each_pair's_order": {"agree": 1, "disagree": 0}}, "HSE06 against r²SCAN": {"on_each_member's_sign": {"agree": 2, "disagree": 0}, "on_each_pair's_order": {"agree": 1, "disagree": 0}, "mean_difference": -0.095, "mean_absolute_difference_as_percent_of_the_mean_size": 13.8, "mean_absolute_difference_in_changes_between_members_as_percent_of_their_mean_size": 35.2}, "dielectric-dependent r²SCAN hybrid against r²SCAN": {"on_each_member's_sign": {"agree": 2, "disagree": 0}, "on_each_pair's_order": {"agree": 1, "disagree": 0}, "mean_difference": -0.03, "mean_absolute_difference_as_percent_of_the_mean_size": 4.3, "mean_absolute_difference_in_changes_between_members_as_percent_of_their_mean_size": 11.1}}}]}